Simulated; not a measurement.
{"formula": "NiV2S4", "space_group": "C2/m", "property": "electric field gradients and quadrupole couplings", "method": {"name": "r²SCAN", "program": "our DFT code", "known_error": "In our tests on 74 crystals, none a known magnet or with a U, 83 quadrupole couplings lay typically 10% from the measured ones, but small ones can be far off, and in four salts with nearly degenerate d orbitals Fe's Mössbauer splittings were mostly 1.6 to 3 times too large."}, "notes": ["The gradients are for atoms at rest. Vzz is the tensor's principal value of largest size. A coupling is the size of eQVzz/h, for the isotope's tabulated quadrupole moment Q (Stone, IAEA, INDC(NDS)-0833, 2021). A site's number counts its element's sites in the structure's order.", "The gradient at Ni is less sure than the known error says. In our repeats of gradients over 0.3 × 10²¹ V/m² that passed our other checks, our DFT code's and VASP's sizes differed by over a quarter at 17 of 48 sites of Ni and 12 of 44 of Ir, against 4% of all others.", "The gradients are those of the magnetic state, whose order, uneven filling of the orbitals or slight distortion can give a site a gradient or an asymmetry that the structure's symmetry forbids. Where it makes a site's atoms differ, the largest is given. An NQR line leaves out the hyperfine field of that order, which would split it.", "The remaining notes are on the crystal's structure and ground state.", "Without a U, r²SCAN can turn an insulating sulfide or selenide with moments into a metal, as r²SCAN did GaV₄S₈ in our tests, though most such metals had no gap in HSE06 either.", "r²SCAN can give a metal moments that are too large, or that the real one lacks, and can choose the wrong order."], "caution": "Some of these results are doubtful; see the notes after them.", "structure": {"cell": {"a": 12.391, "b": 3.44, "c": 5.863, "beta": 115.77}, "sites": [["Ni", "2a", 0, 0, 0], ["V", "4i", 0.2623, 0, 0.2965], ["S", "4i", 0.1158, 0, 0.4475], ["S", "4i", 0.3655, 0, 0.0216]], "relaxed_in": "r²SCAN", "starting_structure": "a calculated one from the Materials Project"}, "values": {"sites": {"Ni": {"Vzz_1e21_V_per_m2": -2.06, "asymmetry": 0.1, "isotope": "61Ni", "quadrupole_coupling_size_MHz": 8.06, "highest_NQR_line_MHz": 4.04}, "V": {"Vzz_1e21_V_per_m2": 1.48, "asymmetry": 0.95, "Vzz_axis": "towards a neighbouring S", "isotope": "51V", "quadrupole_coupling_size_MHz": 1.86, "highest_NQR_line_MHz": 0.36}, "S1": {"Vzz_1e21_V_per_m2": 2.52, "asymmetry": 0.17, "isotope": "33S", "quadrupole_coupling_size_MHz": 4.22, "highest_NQR_line_MHz": 2.12}, "S2": {"Vzz_1e21_V_per_m2": -3.12, "asymmetry": 0.46, "isotope": "33S", "quadrupole_coupling_size_MHz": 5.24, "highest_NQR_line_MHz": 2.71}}}, "ground_state": {"method": "r²SCAN", "program": "our DFT code", "energy_above_hull_meV_per_atom": 10, "magnetic_order": "ferrimagnetic"}, "notes_on_the_results": {"notes": ["By Löwdin's projections, V's d orbitals hold 3.73 electrons, and dxy + dx²−y² − (dxz + dyz)/2 − dz² is +0.18, with z along the axis of Vzz. These counts move charge from anions to cations, so they compare only between sites with like neighbours, and to about 0.03 electron. A positive imbalance makes Vzz more positive, but uneven p orbitals, which aren't counted, often outweigh it.", "At Ni, S1 and S2, a coarser mesh of k-points may change the gradient by up to a quarter, or by 0.04 × 10²¹ V/m² where it is small.", "Where the asymmetry is near 1, Vzz's sign and axis say little."]}, "run_times": {"this_property": ["Our DFT code, r²SCAN single point with electric field gradients, 2 runs (7 atoms, spin-polarised): 74 s (1,728 k-points) and 82 s (3,645 k-points) on 16 vCPUs.", "Our DFT code, r²SCAN single point (7 atoms, 972 k-points, spin-polarised): 24 s on 16 vCPUs (AMD EPYC).", "Together these used 48 vCPU-minutes."]}}